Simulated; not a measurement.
{"formula": "K2GeAs2", "space_group": "Ibam", "property": "infrared spectrum", "method": {"name": "r²SCAN+rVV10, from the harmonic vibrations at Γ and the Born charges, with the response to a field in r²SCAN", "program": "dft", "known_error": "In our tests of r²SCAN on 200 measured infrared and Raman lines of 41 crystals, half of the frequencies were within 1.6% and nine in ten within 7%, soft ones worst, but no intensity was compared with a measurement."}, "notes": ["By symmetry, the optical modes are 4Ag + 5B1g + 3B2g + 3B3g, seen in Raman spectra alone; 2B1u + 4B2u + 4B3u, seen in infrared spectra alone; and 2Au, seen in neither.", "Only a few kinds of bond are examined in naming a mode's motion, so it may also stretch others.", "The lines are at their harmonic, transverse frequencies. Stability away from Γ wasn't calculated. Intensities are areas, averaged over directions and for a mole of the formula as it's written. A relative one has the largest as 100, and is null where symmetry forbids the line. Brackets give the direction of the field that is absorbed. Only the main shares of the kinetic energy are given."], "caution": "The crystal's structure or ground state is in some doubt; see the notes after the results.", "values": {"infrared_active_lines": 10, "strongest_line_cm-1": 223, "its_intensity_km_per_mol": 484, "total_intensity_km_per_mol": 851, "highest_polar_longitudinal_frequency_cm-1": 274, "lines": [{"frequency_cm-1": 68, "symmetry": "B1g", "relative_intensity": null, "raman_active": true, "kinetic_energy": "As 93%"}, {"frequency_cm-1": 71, "symmetry": "Ag", "relative_intensity": null, "raman_active": true, "kinetic_energy": "As 77%, K 23%"}, {"frequency_cm-1": 73, "symmetry": "B3g", "relative_intensity": null, "raman_active": true, "kinetic_energy": "K 98%"}, {"frequency_cm-1": 78, "symmetry": "B1u (∥ c)", "relative_intensity": 18, "raman_active": false, "kinetic_energy": "K 74%, As 17%"}, {"frequency_cm-1": 81, "symmetry": "B2u (∥ b)", "relative_intensity": 0, "raman_active": false, "kinetic_energy": "As 74%, K 24%"}, {"frequency_cm-1": 87, "symmetry": "B3u (∥ a)", "relative_intensity": 2, "raman_active": false, "kinetic_energy": "K 79%"}, {"frequency_cm-1": 93, "symmetry": "Au", "relative_intensity": null, "raman_active": false, "kinetic_energy": "K 99%"}, {"frequency_cm-1": 95, "symmetry": "B2g", "relative_intensity": null, "raman_active": true, "kinetic_energy": "K 63%, Ge 22%, As 15%"}, {"frequency_cm-1": 100, "symmetry": "B1g", "relative_intensity": null, "raman_active": true, "kinetic_energy": "K 92%"}, {"frequency_cm-1": 101, "symmetry": "B3g", "relative_intensity": null, "raman_active": true, "kinetic_energy": "As 59%, Ge 40%"}, {"frequency_cm-1": 104, "symmetry": "B2u (∥ b)", "relative_intensity": 6, "raman_active": false, "kinetic_energy": "K 66%, As 21%"}, {"frequency_cm-1": 108, "symmetry": "B3u (∥ a)", "relative_intensity": 6, "raman_active": false, "kinetic_energy": "As 79%, K 17%"}, {"frequency_cm-1": 108, "symmetry": "B2g", "relative_intensity": null, "raman_active": true, "kinetic_energy": "As 39%, K 36%, Ge 25%"}, {"frequency_cm-1": 117, "symmetry": "Ag", "relative_intensity": null, "raman_active": true, "kinetic_energy": "K 84%, As 16%"}, {"frequency_cm-1": 124, "symmetry": "B1g", "relative_intensity": null, "raman_active": true, "kinetic_energy": "K 94%"}, {"frequency_cm-1": 136, "symmetry": "Ag", "relative_intensity": null, "raman_active": true, "kinetic_energy": "K 90%"}, {"frequency_cm-1": 137, "symmetry": "B3u (∥ a)", "relative_intensity": 15, "raman_active": false, "kinetic_energy": "K 77%, As 18%"}, {"frequency_cm-1": 147, "symmetry": "B2u (∥ b)", "relative_intensity": 12, "raman_active": false, "kinetic_energy": "K 83%, As 17%"}, {"frequency_cm-1": 172, "symmetry": "B1g", "relative_intensity": null, "raman_active": true, "kinetic_energy": "As 67%, Ge 27%"}, {"frequency_cm-1": 175, "symmetry": "Au", "relative_intensity": null, "raman_active": false, "kinetic_energy": "As 99%"}, {"frequency_cm-1": 209, "symmetry": "Ag", "relative_intensity": null, "raman_active": true, "kinetic_energy": "As 97%", "motion": "stretches Ge–As"}, {"frequency_cm-1": 218, "symmetry": "B3g", "relative_intensity": null, "raman_active": true, "kinetic_energy": "Ge 58%, As 41%", "motion": "stretches Ge–As"}, {"frequency_cm-1": 221, "symmetry": "B2g", "relative_intensity": null, "raman_active": true, "kinetic_energy": "Ge 53%, As 46%", "motion": "stretches Ge–As"}, {"frequency_cm-1": 223, "symmetry": "B1u (∥ c)", "relative_intensity": 100, "raman_active": false, "kinetic_energy": "Ge 67%, As 33%", "motion": "stretches Ge–As"}, {"frequency_cm-1": 255, "symmetry": "B3u (∥ a)", "relative_intensity": 6, "raman_active": false, "kinetic_energy": "Ge 57%, As 42%", "motion": "stretches Ge–As"}, {"frequency_cm-1": 268, "symmetry": "B2u (∥ b)", "relative_intensity": 10, "raman_active": false, "kinetic_energy": "Ge 60%, As 39%", "motion": "stretches Ge–As"}, {"frequency_cm-1": 275, "symmetry": "B1g", "relative_intensity": null, "raman_active": true, "kinetic_energy": "Ge 70%, As 29%", "motion": "stretches Ge–As"}]}, "structure": {"cell": {"a": 6.957, "b": 13.291, "c": 6.528}, "sites": [["K", "8j", 0.1662, 0.3575, 0], ["Ge", "4a", 0, 0, 0.25], ["As", "8j", 0.1736, 0.1039, 0]], "relaxed_in": "r²SCAN+rVV10", "starting_structure": "a measured one from the Crystallography Open Database"}, "ground_state": {"method": "r²SCAN+rVV10", "program": "dft", "energy_above_hull_meV_per_atom": 0, "magnetic_order": "none"}, "notes_on_the_results": {"notes": ["The Born charges, as means over directions and each element's atoms, are 1.16 for K, 1.83 for Ge and −2.08 for As. A line's dipole needn't follow from the mean Born charges, since their principal values run from 0.57 to 4.13 for Ge and from −3.24 to −1.04 for As.", "The remaining notes are on the crystal's structure and ground state.", "At its size, the gap in r²SCAN+rVV10 is typically 20 to 40% too narrow, by our tests, and can be under half the real one."]}, "run_times": {"this_property": ["r²SCAN+rVV10 finite-difference Γ-point phonons with their ground state (10 atoms, 75 k-points): 56 s on 16 vCPUs (AMD EPYC).", "r²SCAN DFPT permittivity and Born charges with their ground state (10 atoms, 75 k-points, further k-points of its own for the field's response): 34 s on 4 vCPUs (Intel Xeon 6975P-C).", "Together these used 17 vCPU-minutes."]}}